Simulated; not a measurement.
{"what": "Modifying a surface, as before an etch: added O, on bare Al(100)", "coverage": "1 O atom in the cell, which is 0.8 per nm², or 1/16 for each (1×1) cell of the unreconstructed face", "series": "The coverage changes, through 1, 4, 8, 12, 16, 24 and 32 in the cell.", "method": "Plane-wave PAW DFT in our DFT code, with a smooth cutoff centred on 570 eV, a Γ-centred 3×3 mesh, a dipole correction, and Gaussian smearing of 0.2 eV, extrapolated to zero. Slabs and gases were relaxed in r²SCAN+rVV10. RPBE and rev-vdW-DF2 are single points on the r²SCAN+rVV10 structures and lattice, and of those only rev-vdW-DF2 has dispersion. The cell keeps the untreated lattice, so a modified layer can be strained. Energies have no zero-point, thermal or spin–orbit terms, and none is a barrier. Each slab's energy had a search for lower electronic states, spin-polarised ones included. Each gas is the lowest of a few shapes, in each functional's own lowest spin, which needn't be the measured ground state.", "starting_surface": "Al₈₀, over 127.3 Å². The slab was cut from the bulk crystal, with 5 atomic layers. The lowest 2 are held at the bulk's places.", "search": "Basin hopping with short anneals, on the learned potentials PET-MAD-XS and PET-MAD-S (1.6), which have no spin, tried 4,913 structures, with the added atoms on the surface, in its bonds and beneath it. The lowest structures with other added elements were also tried here, first on a learned potential. The surface's own atoms could move, but none was added or lost. A structure didn't count if a molecule had come off, if two like added atoms had bonded, if one lay among the held atoms, or if it stood over 6 Å above the starting top. DFT calculated 7 of them and relaxed 5, with PET-MAD-S choosing the optimiser's steps. DFT ranked them without spin, apart from the few that had a search for lower states. The lowest in this cell needn't be the real surface's form, nor one that it can reach.", "known_errors": "This kind's check against measurements passed for structures, and missed for energies and levels. In r²SCAN+rVV10, 25 bond lengths of adatoms on metals, Si and Ge were off by a mean 1.3% (0.03 Å), and the commonest site was right in all 30 layers, though for I on Ni(100) the lowest structure was a rebuilt one, and not the measured overlayer. It overbound H, O, Cl and I on metals by a mean 12% of the bond to the free atom (0.41 eV in 14 cases, against a mark of 8%), and by 28% in the four with a halogen. On those 14, rev-vdW-DF2 erred by 12% and RPBE by 5%. They take the lowest calculated coverage, which can be below the measured one. In r²SCAN+rVV10, eight changes of a work function, ionisation energy or electron affinity were off by a mean 38% (0.51 eV, against a mark of 25%), and 11 of 12 measured signs were right. The largest error was 87% (2.6 eV), for O on diamond, where the search found a rebuilt layer that the real surface needn't have. Against nine measured enthalpies of reactions among main-group gases, the bare electronic energies were off by a mean 2% (0.16 eV) in r²SCAN+rVV10, 8% in RPBE, 5% in rev-vdW-DF2 and 2% in HSE06. Against four of tungsten's fluorides, which also lack spin–orbit coupling, r²SCAN+rVV10 overbound by a mean 7% (0.9 eV). Removal energies haven't been checked against measurements, and aren't etch rates. They can jump by several eV between coverages, with how well the hole heals. Of about 1,600 whose remaining atoms another calculation also reached, a fifth were over 10% lower with the rest in its lowest known form. RPBE's removal energies can be far below the others'. In one test each on Si, TiN and HfO₂, relaxing the slabs in RPBE at its own volume raised them by 1, 5 and 19% (up to 0.65 eV), which closed under a fifth of that difference. A second search, twice as hard and from another seed, ended over 0.05 eV a cell above or below the first in 3 of 78 plain overlayers, and in 33 of 76 rebuilt layers. Those 33 differed by a median 3% of the mean reaction energy (0.04 eV), and four by over 10%. On the same structures and one k-point, VASP differed from our DFT code by a mean 0.7% in both 173 reaction energies (0.01 eV) and 100 removal energies (0.03 eV). Lower structures can still have been missed. A rebuilt layer's shift of levels depends on the structure that its search ended in, which all the methods share. In 76 such layers a second search moved it by a mean 22% (0.24 eV) in r²SCAN+rVV10, and by up to 2 eV, with a change of sign. It moved 78 plain overlayers' shifts by a mean 4%, and seven of those by 0.05 to 0.5 eV.", "lowest_structure_in_r²SCAN+rVV10": "Back bonds broken in the cell: 8. Added atoms that lie beneath a neighbour: 0. Atoms other than H, N, O, S and halogens that lie over 1.2 Å from the starting places that they best match: 4 Al (up to 1.6 Å). New bonds among the surface's own atoms: 4 Al–Al.", "reaction_energies_eV (negative is downhill)": [{"reaction": "1/2 O₂(g) → O(surface)", "mean_from_the_starting_surface": {"r²SCAN+rVV10": -4.08, "RPBE": -3.69, "rev-vdW-DF2": -4.2}, "methods_on_its_sign": "they agree"}, {"reaction": "O(g) → O(surface)", "mean_from_the_starting_surface": {"r²SCAN+rVV10": -6.91, "RPBE": -6.59, "rev-vdW-DF2": -7.28}, "methods_on_its_sign": "they agree"}, {"reaction": "H₂O(g) → O(surface) + H₂(g)", "mean_from_the_starting_surface": {"r²SCAN+rVV10": -1.6, "RPBE": -1.33, "rev-vdW-DF2": -1.77}, "methods_on_its_sign": "they agree"}], "taking_off_an_atom": {"about": "The energy to take one atom of the surface into the gas, alone or with ligands from within 5 Å. PET-MAD-S ranked up to 12 unlike atoms that have enough within that reach, mostly with only their own and the nearest others, and DFT relaxed what the easiest of those left behind. That had no further search, so each value is an upper bound on its reaction's energy in this cell. A lone atom was taken from a modified site. Bonds and moves are net changes, since a like atom can drop into the hole. Only these products were tried.", "from_this_surface": [{"leaves_as": "Al(g)", "its_unpaired_electrons_in_r²SCAN+rVV10": 1, "energy_eV": {"r²SCAN+rVV10": 4.23, "RPBE": 3.55, "rev-vdW-DF2": 3.79}, "methods_on_the_sign": "they agree", "bonds_cut": {"Al–Al": 6, "Al–O": 1}, "atoms_tried": 2, "largest_move_of_the_rest_Å": 0.62}, {"leaves_as": "AlO(g)", "its_unpaired_electrons_in_r²SCAN+rVV10": 1, "energy_eV": {"r²SCAN+rVV10": 5.93, "RPBE": 4.89, "rev-vdW-DF2": 5.41}, "methods_on_the_sign": "they agree", "bonds_cut": {"Al–Al": 7, "Al–O": 3}, "its_ligands": "It had none of its 1 ligand, and took 1 from other atoms.", "atoms_tried": 7, "largest_move_of_the_rest_Å": 0.31}], "from_the_starting_surface": [{"leaves_as": "Al(g)", "its_unpaired_electrons_in_r²SCAN+rVV10": 1, "energy_eV": {"r²SCAN+rVV10": 4.15, "RPBE": 3.53, "rev-vdW-DF2": 3.69}, "methods_on_the_sign": "they agree", "bonds_cut": {"Al–Al": 8}, "atoms_tried": 1, "largest_move_of_the_rest_Å": 0.09}]}, "the_modified_layer": {"about": "All in r²SCAN+rVV10, as means over each group. For the surface's own atoms, two numbers are the values before and after the modification. Bonds are judged by distance. A back bond joins two of the starting surface's atoms, other than H and terminal groups, and counts as broken once it's 25% longer or another atom has gone into it. ICOHP (more negative for a stronger covalent bond, and not a bond energy) and the bond order ICOBI come from our DFT code's own, still provisional projection, and compare only between bonds of the same elements. Bader's charges are left out where their basins are in doubt. Löwdin's depend on the projection, and show only trends.", "added_atoms": [{"atoms": "1 O, bonded to 3 Al", "height_over_those_Å": 0.69, "Bader_charge_e": -1.83, "Löwdin_charge_e": -0.8, "O–Al": {"length_Å": 1.854, "range_Å": [1.82, 1.91], "ICOHP_eV": -4.96, "ICOBI": 0.51}}], "lowest_and_highest_added_atom_over_the_starting_top_Å": [0.92, 0.92], "mean_distance_to_the_nearest_like_added_atom_Å": {"O": 11.28}, "the_surface's_atoms": [{"atoms": "3 Al, bonded to 1 O of the added atoms", "rise_Å": 0.23, "Bader_charge_e": [0.0, 0.71], "change_of_Löwdin_charge_e": 0.38, "back_bonds_an_atom": {"before": 8.0, "kept": 6.7, "broken": 1.3, "new": {"Al": 1.0}}, "kept_back_bonds": {"to": "Al", "length_Å": [2.836, 2.915], "ICOHP_eV": [-2.17, -1.73], "ICOBI": [0.334, 0.268]}}], "broken_back_bonds_in_the_cell": 8}, "levels_eV": {"work_function_before_and_after": {"r²SCAN+rVV10": [4.42, 4.28], "RPBE": [4.24, 4.11], "rev-vdW-DF2": [4.44, 4.33]}, "its_change": {"r²SCAN+rVV10": -0.14, "RPBE": -0.12, "rev-vdW-DF2": -0.11}}, "other_structures": {"others_that_r²SCAN+rVV10_relaxed_to_within_0.01_to_0.2_eV_a_cell": 1, "some_with_other_sites_or_bonds (which needn't be the next lowest)": [{"r²SCAN+rVV10_energy_above_this_one_eV_a_cell": 0.07, "added_atoms": "1 O bonded to 3 Al. Broken bonds of the surface's own: 1. New ones: 1."}, {"r²SCAN+rVV10_energy_above_this_one_eV_a_cell": 0.33, "added_atoms": "1 O bonded to 2 Al. Broken bonds of the surface's own: 0."}]}, "structure": {"about": "Relaxed in r²SCAN+rVV10, in Cartesian Å, and without its 48 deepest atoms.", "cell": [[11.281, 0.0, 0.0], [0.0, 11.281, 0.0], [0.0, 0.0, 27.0]], "added": ["O 2.11 4.24 10.97"], "others": ["Al 1.43 8.50 10.34", "Al 1.43 11.26 10.34", "Al 1.35 2.70 10.33", "Al 1.37 5.78 10.33", "Al 3.85 4.23 10.20", "Al 6.94 4.23 10.11", "Al 7.05 9.87 10.09", "Al 7.07 7.05 10.09", "Al 7.07 1.41 10.09", "Al 10.06 7.05 10.08", "Al 10.06 1.41 10.08", "Al 10.06 9.87 10.07", "Al 4.05 9.87 10.07", "Al 9.94 4.23 10.05", "Al 4.07 7.06 10.05", "Al 4.07 1.41 10.05", "Al 8.48 5.64 8.06", "Al 8.48 2.82 8.06", "Al 5.63 11.28 8.05", "Al 5.63 8.46 8.05", "Al 8.46 8.47 8.05", "Al 8.46 11.27 8.05", "Al 5.64 5.63 8.05", "Al 5.64 2.83 8.05", "Al 0.02 5.63 7.96", "Al 0.01 0.00 7.96", "Al 0.01 8.46 7.96", "Al 0.01 2.83 7.96", "Al 2.81 8.46 7.95", "Al 2.81 11.28 7.95", "Al 2.82 2.82 7.94", "Al 2.82 5.64 7.93"]}, "run_times": ["r²SCAN+rVV10 relaxation of the starting surface in our DFT code, with other functionals' single points (80 atoms): 483 s on 16 vCPUs (AMD EPYC).", "r²SCAN+rVV10 relaxations of a gas in our DFT code, with other functionals' single points, 6 runs (1 to 3 atoms): 29 to 1,029 s each on 8 vCPUs (AMD EPYC).", "relaxations with the treatment undone, on the learned potential PET-MAD-S (1.6): 53 s on 32 vCPUs (AMD EPYC 9755).", "r²SCAN+rVV10 relaxations of the surfaces that products leave behind, in our DFT code, with other functionals' single points, 2 runs (79 to 80 atoms): 446 to 1,235 s each on 32 vCPUs (Intel Xeon).", "basin hopping on the learned potentials PET-MAD-XS and PET-MAD-S (1.6), 2 runs (81 atoms): 713 to 917 s each on 16 vCPUs (AMD EPYC).", "r²SCAN+rVV10 relaxations of a coverage's candidates in our DFT code, with other functionals' single points, 2 runs (81 atoms): 428 to 2,318 s each on 32 vCPUs (Intel Xeon, Intel Xeon 6975P-C).", "relaxations with a learned potential, and not DFT (81 atoms): 1 s on one shared H100."]}